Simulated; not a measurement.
{"formula": "CaF2", "space_group": "Fm-3m", "property": "point defect", "of": {"defect": "S on F's site"}, "method": {"name": "HSE06 supercell at one k-point, with the atoms relaxed from where r²SCAN left them after a search in PBEsol, and corrected for its size, with r²SCAN's changes of energy in a larger supercell of 117 atoms", "program": "VASP 6.6.1, with our DFT code for the band gap and the permittivities, and pydefect 0.10.1 for the correction", "known_error": "Only two deep acceptors' levels were checked, which were 0.06 and 0.13 eV deeper than measured; those tests had no larger supercell and no relaxation in the hybrid."}, "notes": ["The remaining notes are on the crystal's structure and ground state.", "The gap of a halide in r²SCAN is typically 25 to 35% too narrow, by our tests."], "caution": "Some of these results are doubtful; see the notes after them.", "structure": {"cell": {"a": 5.44}, "sites": [["Ca", "4a", 0, 0, 0], ["F", "8c", 0.25, 0.25, 0.25]], "relaxed_in": "r²SCAN", "starting_structure": "a measured one from the Crystallography Open Database"}, "values": {"host_band_gap_eV": 9.45, "stable_charges": [3, 2, 1, 0, -1], "further_charges_may_be_stable": true, "transition_levels": [{"charges": "+3/+2", "above_valence_band_eV": 2.36, "below_conduction_band_eV": 7.09}, {"charges": "+2/+1", "above_valence_band_eV": 2.63, "below_conduction_band_eV": 6.82}, {"charges": "+1/0", "above_valence_band_eV": 3.9, "below_conduction_band_eV": 5.55}, {"charges": "0/-1", "above_valence_band_eV": 4.83, "below_conduction_band_eV": 4.62}], "capture_of_a_carrier": {"charge_before": -1, "captures": "hole", "zero_phonon_line_eV": 4.83, "relaxation_energy_eV": 1.45, "mean_phonon_energy_meV": 46, "huang_rhys_factor": 31.4, "classical_barrier_to_nonradiative_capture_eV": 1.97, "emission_peak_if_radiative_eV": 3.38, "emission_width_at_300_K_eV": 0.72}}, "ground_state": {"method": "r²SCAN", "program": "our DFT code", "energy_above_hull_meV_per_atom": 0, "magnetic_order": "none"}, "notes_on_the_results": {"notes": ["Charges from +3 to −1 were calculated, in a supercell of 60 atoms whose images lie 10.2 Å apart. There, at one mean-value k-point, away from Γ, VASP relaxed 13 defect structures with PBEsol, and then, with r²SCAN, the best at each charge that the defect held. A relaxation stops, often at its first step in the second functional, once it is predicted to gain under 4 meV more in the first or 8 meV in the second, and that gain is counted. One that runs out of steps may have up to 50 meV left. The size correction (after Kumagai and Oba) uses a static permittivity of 7.2.", "VASP then relaxed the perfect cell and five of the defect's structures in HSE06, on the same lattice. The perfect cell's atoms hardly moved. The valence-band top is the perfect cell's highest level, moved by r²SCAN's step from its k-point to the true top, and the gap of 9.4 eV is HSE06's by our DFT code.", "With r²SCAN, VASP also relaxed the states that are stable or nearly so in a larger supercell, of 117 atoms whose images lie 12.8 Å apart, and corrected them likewise. That changed their energies by +0.11 eV at +3, +0.01 eV at +2, −0.01 eV at +1, −0.04 eV at 0 and 0.00 eV at −1. HSE06 wasn't run in that cell, and its energies at those charges are given the same changes. A still larger cell might move a level by up to as much again, either way.", "As the Fermi level rises through the gap, the defect's charge goes from +3 to +2, then +1, then 0, then −1. (+3/+2) lies 2.36 eV above the valence-band top and 7.09 eV below the conduction-band bottom. (+2/+1) lies 2.63 eV above the valence-band top and 6.82 eV below the conduction-band bottom. (+1/0) lies 3.90 eV above the valence-band top and 5.55 eV below the conduction-band bottom. (0/−1) lies 4.83 eV above the valence-band top and 4.62 eV below the conduction-band bottom.", "Counting from the valence-band top, the study from r²SCAN's energies, in the same gap, has (+3/+2) at 2.24 eV; (+2/+1) at 2.59 eV; (+1/0) at 3.64 eV; (0/−1) at 4.83 eV.", "At a charge of −1, it has 4 Ca at 2.51 Å and 6 F at 2.90 to 2.95 Å, where F had 4 Ca at 2.36 Å and 6 F at 2.72 Å. At a charge of 0, with one unpaired electron and 78% of the atoms' spin on one S, it has 4 Ca at 2.60 Å and 6 F at 2.66 to 2.89 Å, where F had 4 Ca at 2.36 Å and 6 F at 2.72 Å. At a charge of +1, it has 6 F at 1.98 to 2.88 Å, where F had 4 Ca at 2.36 Å and 6 F at 2.72 Å, and 2 F atoms have moved 0.7 Å towards the defect's site. At a charge of +2, with one unpaired electron and 70% of the atoms' spin on one S, it has 6 F at 1.84 to 2.86 Å, where F had 4 Ca at 2.36 Å and 6 F at 2.72 Å, and 2 F atoms have moved 0.8 to 1.0 Å towards the defect's site. At a charge of +3, it has 6 F at 1.87 to 2.89 Å, where F had 4 Ca at 2.36 Å and 6 F at 2.72 Å, and 4 F atoms have moved 0.8 to 0.9 Å towards the defect's site.", "The defect's own relaxation in HSE06 gained 0.04 eV at +3, 0.04 eV at +2, 0.02 eV at +1, 0.01 eV at 0 and 0.01 eV at −1.", "At a charge of −1 the defect can capture a hole from the valence-band top, which frees 4.83 eV. The atoms then move, by 2.7 amu^½ Å in mass-weighted distance, and give 1.45 eV to phonons, so the emission peaks at 3.38 eV. Of that relaxation, 0.68 eV is the correction for the cell's size, mostly for the ions' polarisation beyond it. The motion and its forces are only those within the cell. By the forces that set off that motion, the phonons' mean energy is 46 meV, and so the Huang–Rhys factor is 31. That makes the band 0.61 eV wide at half its height in the cold, and 0.72 eV at 300 K. The two states' parabolas cross 2.0 eV up, which is the classical barrier to capture without light. Any error in HSE06's gap passes into these energies. Stiff modes rule the phonons' mean energy, so the Huang–Rhys factor is a lower bound. In our one test, HSE06 put the emission of C in GaN 0.6 eV too low.", "No charge more positive than +3 was calculated, though it may reach one, so a level may be missing. Only the nearest neighbours are listed, so longer bonds may be left out.", "HSE06 often makes so wide a gap too narrow, by a few tenths of an eV or, in the widest, by over 2 eV, so levels may lie further from one edge or both than is given, and one just inside the true gap may be missed.", "The remaining notes are on the crystal's structure and ground state.", "Only estimates put some other structures of this formula higher, so one may still be lower. They rest partly on a stored DFT result in our DFT code's r²SCAN+rVV10, shifted by a fit to the scale of our DFT code's r²SCAN, and partly on a structure that a learned potential relaxed, and DFT didn't."]}, "run_times": {"this_property": ["Our DFT code, r²SCAN single point (3 atoms, 6×6×6 k-mesh): 3 s on 4 vCPUs (AMD EPYC).", "Our DFT code, HSE06 single point with band energies (3 atoms, 5×5×5 k-mesh, bands at 3 k-points): 5 s on 16 vCPUs (AMD EPYC).", "Our DFT code, r²SCAN single point with band energies (3 atoms, 432 k-points, bands at 4 k-points): 3 s on 4 vCPUs (AMD EPYC).", "Our DFT code, r²SCAN DFPT Γ-point phonons, permittivity and Born charges with their ground state (3 atoms, 6×6×6 k-mesh, 6×6×6 k-mesh for the density and further k-points of its own for the field's response): 6 s on 4 vCPUs (AMD EPYC).", "pydefect, finite-size charge corrections, 23 runs: 2 to 4 s each on 4 vCPUs, summing to 55 s.", "Its runs, timed or not, include those on the perfect crystal, and the semilocal search for the defect's structures."]}}